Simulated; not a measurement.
{"formula": "Ba2AuAs2", "space_group": "C2/m", "property": "electric field gradients and quadrupole couplings", "method": {"name": "r²SCAN+rVV10", "program": "dft", "known_error": "These runs use's own PAW data, which differ from the ground state's."}, "notes": ["The gradients are for atoms at rest. Vzz is the tensor's principal value of largest size. A coupling is the size of eQVzz/h, for the isotope's tabulated quadrupole moment Q (Stone, IAEA, INDC(NDS)-0833, 2021). A site's number counts its element's sites in the structure's order.", "Spin–orbit coupling is left out, which can move the gradients at and beside Au. In our tests it moved some heavy elements' by next to nothing, and Bi's in Bi₂Se₃ by over half."], "caution": "Some of these results are doubtful; see the notes after them.", "structure": {"cell": {"a": 11.94, "b": 4.526, "c": 11.589, "beta": 110.19}, "sites": [["Ba", "4i", 0.0819, 0, 0.4035], ["Ba", "4i", 0.3031, 0, 0.854], ["Au", "4i", 0.4258, 0, 0.1814], ["As", "4i", 0.0489, 0, 0.9196], ["As", "4i", 0.3409, 0, 0.3586]], "relaxed_in": "r²SCAN+rVV10", "starting_structure": "a calculated one from the Alexandria database"}, "values": {"sites": {"Ba1": {"Vzz_1e21_V_per_m2": -8.23, "asymmetry": 0.64, "isotope": "137Ba", "quadrupole_coupling_size_MHz": 47.0, "highest_NQR_line_MHz": 25.0}, "Ba2": {"Vzz_1e21_V_per_m2": 5.63, "asymmetry": 0.35, "isotope": "137Ba", "quadrupole_coupling_size_MHz": 32.1, "highest_NQR_line_MHz": 16.4}, "Au": {"Vzz_1e21_V_per_m2": 45.0, "asymmetry": 0.31, "Vzz_axis": "at 88° to its shortest bond (to As)", "isotope": "197Au", "quadrupole_coupling_size_MHz": 595, "highest_NQR_line_MHz": 302}, "As1": {"Vzz_1e21_V_per_m2": -23.3, "asymmetry": 0.91, "isotope": "75As", "quadrupole_coupling_size_MHz": 176, "highest_NQR_line_MHz": 99.1}, "As2": {"Vzz_1e21_V_per_m2": 16.2, "asymmetry": 0.08, "isotope": "75As", "quadrupole_coupling_size_MHz": 122, "highest_NQR_line_MHz": 60.9}}}, "ground_state": {"method": "r²SCAN+rVV10", "program": "dft", "energy_above_hull_meV_per_atom": 54, "magnetic_order": "none"}, "notes_on_the_results": {"notes": ["By Löwdin's projections in the DFT code, Au's d orbitals hold 9.64 electrons, and dxy + dx²−y² − (dxz + dyz)/2 − dz² is −0.03, with z along the axis of Vzz. These counts move charge from anions to cations, so they compare only between sites with like neighbours, and to about 0.03 electron. A positive imbalance makes Vzz more positive, but uneven p orbitals, which aren't counted, often outweigh it.", "The gradient at Au is less sure than the known error says. Those of linear gold(I) were 11 to 38% too small, and those of square-planar gold(III) up to 1.9 mm/s off, most of all where the measured one is near zero.", "At Ba1, Ba2, As1 and As2, a coarser mesh of k-points may change the gradient by up to a quarter, or by 0.04 × 10²¹ V/m² where it is small.", "Where the asymmetry is near 1, Vzz's sign and axis say little."]}, "run_times": {"this_property": ["r²SCAN+rVV10 single point with electric field gradients (10 atoms, 1,296 k-points): 51 s on 16 vCPUs (Intel Xeon).", "r²SCAN+rVV10 single point with electric field gradients on a coarser k-mesh as a check (10 atoms, 675 k-points): 2.8 min on 4 vCPUs (Intel Xeon).", "r²SCAN+rVV10 single point (10 atoms, 384 k-points): 24 s on 16 vCPUs (AMD EPYC).", "Together these used 31 vCPU-minutes."]}}